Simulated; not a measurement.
{"step": "Ni(CO)4* → Ni(CO)3* + CO*", "covered_by": "N(CH3)2*, 3 in the cell, or 2.9 a nm²", "face": "δ-Ni₂Si(100)", "about": "Part of a network of reactions for the thermal atomic layer deposition of Ni2Si on itself. The slab was cut from the crystal at rev-vdW-DF2's lattice (a = 5.016, b = 3.715, c = 7.040 Å), and is 6.9 Å thick, with its lowest 44% of atoms held and Ni outermost. In rev-vdW-DF2 it had the lowest surface energy, by only 1 to 3%, of 57 endings of 9 low-index faces that aren't polar, each in its smallest cell, at chemical potentials midway between those of the film's equilibria with its two neighbouring solids. In rev-vdW-DF2's tests of this slab with Cl, CO and an adatom, a finer k-mesh than the energies' moved an energy of adsorption by up to 0.007 eV (0.5%), a wider cell (where the site was the same) by 0.009 eV (0.7%), and more held layers by 0.07 eV (5.0%), where the percentages are of those energies' mean size. The film is taken to be this form of the crystal, though it may grow in another, or be amorphous.", "method": "Plane-wave PAW DFT in our DFT code. rev-vdW-DF2 made the structures and vibrations, from starts that learned potentials proposed, and r²SCAN+rVV10, optB88-vdW and RPBE are single points on those structures. optB88-vdW is close kin to rev-vdW-DF2, so their agreement shows little. RPBE has no dispersion, so it binds large fragments too weakly, to the slab and to each other. A star marks what is adsorbed. Energies are electronic, with no zero-point energy unless they say so. PET-MAD ran with D3 dispersion. The slab is Ni48Si24, with its lowest 32 atoms held, in a cell of 1.05 nm² by 25 Å, with a dipole correction. Its k-mesh is 2×2 shifted for structures and 3×3 for energies, which are extrapolated from a Gaussian smearing of 0.2 eV. Each energy had a search for lower electronic states. rev-vdW-DF2's also tested for a magnet, and the other methods have spin only where it found one. In a bond or a structure the slab's atoms are marked (s) and the layer's (l), and z is from the slab's highest atom under the layer alone. Atoms count as bonded within 1.22 times the sum of their covalent radii plus 0.1 Å, and hollows of different stacking aren't told apart. Wavenumbers are with the slab held still, so by the reduced mass the stretch of a bond to one of its atoms is too low, by up to about half where that atom is much the lighter. The layer is held still too, so the stretch of a heavy atom's bond to one of its light atoms can be several times too low. The layer's copies are spectators, and whatever the equation names is added to them. Every structure has that same count, which stay whole on the slab but are arranged anew, and its energy is taken against the layer alone, as its own search arranged it, which needn't be the lowest way. What is added can squeeze the spectators into the rest of a small cell, which can cost more than on a wide face at this coverage. Only a metal atom that is added, bare or in a complex, may bond to spectators, and not if one of its ligands is their like. Any other bond to one counts as another species, and so as another step. Whether such a layer would form, or last at a process's temperature, isn't tested here. Each reactant and product is at its lowest found, in a cell of its own with the whole layer. But Ni(CO)4* was sought by landing the free molecule, so a lower form may lie behind a barrier. A path may pass through such a form, and the values still count from the given one.", "the_layer_alone_in_rev-vdW-DF2": {"copies_by_their_bonds": {"N to 1 Ni and 1 Si": 3}, "it_rebuilds_the_face": "It moves atoms of the slab by up to about 0.8 Å."}, "search": "The learned potential PET-MAD began 18 scans and 40 guesses with the bonds half made, tried tops in 80 further arrangements of the spectators, and refined the lowest. DFT tried 2 of its lowest paths, and a lower one may exist. Moves between sites, of the spectators too, are taken to be faster than the step.", "known_errors": ["Against 15 barriers of small molecules on Ru, Rh, Ir and NiAl, derived from measurements (three are those of functionals that match molecular beams, one of them RPBE), the mean absolute error was 0.41 eV (46% of the mean size) in rev-vdW-DF2, 0.50 (55%) in r²SCAN+rVV10, 0.35 (39%) in optB88-vdW and 0.16 (18%) in RPBE. On average rev-vdW-DF2 put the 7 from the gas 0.56 eV (77%) too low, the 5 splittings on the surface 0.29 eV (31%) too low and the 3 recombinations 0.28 eV (22%) too high. In rev-vdW-DF2, 29 differences between them of over 0.2 eV (0.87 on average) were 58% off, and 86% had the right sign. So rev-vdW-DF2 missed our pass mark (0.2 eV and 25%, with differences under 50% off and 85% right in sign). RPBE met it. Trends between faces are barely tested. No measured case had a halogen, a precursor or a large ligand, or was on Mo or a silicide.", "In all 26 whole reactions that were checked against tabulated enthalpies (of metal halides, carbonyls and RuO₄), all four methods put the way from the gaseous precursor to the film too far uphill, by a mean 1.6 to 1.9 eV a molecule (47% to 57% of the mean size). Their spread doesn't show this error, and how it's shared among the steps is unknown.", "That check is of clean faces. Among spectators only two values were checked, water's binding among O on Ru and CO's barrier to burning among O on Rh (with 0.44 of a layer, against the measured 0.5), and the mean absolute error was 0.18 eV (20% of the mean size) in rev-vdW-DF2, 0.33 (37%) in r²SCAN+rVV10, 0.18 (21%) in optB88-vdW and 0.27 (30%) in RPBE. These are too few for a pass.", "A lower arrangement may exist. A fragment that is no step's reactant has seldom had such a start.", "Of 161 random states and tops on covered faces, a search twice as long from another seed found one lower by over 0.1 eV for 29 (18%), by 1.12 eV at most, and only a higher one for 25. It found one for 1 of the 2 that had none.", "In 14 random cases with no spin in the narrower cells, VASP's r²SCAN+rVV10 gave the saddles' heights over their two ends within 0.008 eV of this program's on average (1.0% of their mean size), and 0.04 eV at worst."], "outcome": "The top is a saddle that was converged on DFT's forces, with a negative curvature along its mode. DFT relaxations from its two sides gave the structures before and after it. Those could stop at 0.05 eV/Å, so either may be a shelf and no true minimum. The saddle's mode hardly changes the reacting Ni–C distance, so it's mainly another motion, such as a turn, a slide or an approach to the slab.", "top_above_the_reactants_eV": {"covered": {"rev-vdW-DF2": 0.0, "r²SCAN+rVV10": 0.02, "optB88-vdW": 0.0, "RPBE": -0.01, "range": "0.03 eV, of values near zero (0.02 eV without RPBE)"}}, "top_above_the_free_molecule_eV": {"covered": {"rev-vdW-DF2": -1.67, "r²SCAN+rVV10": -2.1, "optB88-vdW": -1.65, "RPBE": 0.16, "range": "2.26 eV, 162% of their mean size (0.45 eV without RPBE)", "signs": "differ, but only by RPBE's"}}, "entrance": "PET-MAD pressed the molecule through the layer onto the slab and lifted it off in several ways, and DFT relaxed only the highest point of the lowest one or two, with the height of its centre held and springs that keep its bonds from stretching far, which can raise it. A point whose layer then moved by over 0.8 Å is passed over, so the easiest way in may be lower. It lay 2.7 Å from the slab, and at -0.37 eV against the free molecule in rev-vdW-DF2. So no clear barrier over the gas was seen, but the potential may hide one further in. The layer moved by up to 0.3 Å in that relaxation, so a point further in may lie higher.", "rates": {"about": "By transition-state theory, at kT/h over the highest in free energy of the top and the two sides, with no tunnelling, diffusion or count of equivalent paths. Where two fragments meet, a constant is per site, and is to be multiplied by both coverages. The adsorbate's atoms vibrate harmonically on a rigid slab, with imaginary modes and those under 50 cm⁻¹ raised to that, which understates the entropy of what is loosely bound. They leave out the layer's own vibrations and the entropy of its arrangements. The products apart have no energy here, so no rise to them is counted.", "°C": [200, 300, 400], "forward": {"rev-vdW-DF2_zero_point_change_to_the_top_eV": -0.01, "rev-vdW-DF2_prefactor_over_the_top_at_300_°C_per_s": "3.4e+12", "log10_rate_constant_per_s": {"rev-vdW-DF2": [12.6, 12.6, 12.6], "r²SCAN+rVV10": [12.4, 12.4, 12.5], "optB88-vdW": [12.6, 12.6, 12.6], "RPBE": [12.7, 12.7, 12.7], "range": [0.3, 0.3, 0.2], "range_without_RPBE": [0.2, 0.2, 0.1]}}, "from_the_gas": {"about": "Of an ideal gas that is trapped at every collision, and then either leaves or takes this step, on 15 sites a nm². It assumes a free way to where the path begins, which may be a ready hole in the layer, so the real chance may be orders of magnitude lower.", "collisions_per_site_and_s_at_10_Pa": [6200.0, 5600.0, 5200.0], "log10_chance_per_collision_if_the_way_in_is_free": {"rev-vdW-DF2": [0.0, 0.0, 0.0], "r²SCAN+rVV10": [0.0, 0.0, 0.0], "optB88-vdW": [0.0, 0.0, 0.0], "RPBE": [-7.9, -7.5, -7.2], "range": [7.9, 7.5, 7.2], "range_without_RPBE": [0.0, 0.0, 0.0]}}}, "in_rev-vdW-DF2": {"apart": {"Ni(CO)4*": "Ni to 2 Ni and 1 Si; C to 1 Ni (×3); O to 1 Ni"}, "along_the_path": {"before": {"eV_against_the_top_on_the_structures_mesh": 0.0, "parting_Ni1–C4_Å": 1.91, "bonded": "Ni to 2 Ni and 1 Si; C to 1 Ni (×3)"}, "top": {"eV_against_the_top_on_the_structures_mesh": 0.0, "parting_Ni1–C4_Å": 1.91, "bonded": "Ni to 2 Ni and 1 Si; C to 1 Ni (×3)"}, "after": {"eV_against_the_top_on_the_structures_mesh": -0.91, "parting_Ni1–C4_Å": 2.89, "bonded": "Ni to 3 Ni and 1 Si; C to 1 Ni (×3)"}}, "at_the_top": {"bonds_to_the_slab_Å": {"Ni1–Ni(s)": [2.44, 2.58], "Ni1–Si(s)": [2.82], "C2–Ni(s)": [1.81], "C4–Ni(s)": [1.95], "C8–Ni(s)": [1.85]}, "own_bonds_Å": {"Ni1–C2": 2.03, "C2–O3": 1.18, "Ni1–C4": 1.91, "C4–O5": 1.2, "Ni1–C6": 1.77, "C6–O7": 1.15, "Ni1–C8": 1.98, "C8–O9": 1.18}, "bader_charge_e": -0.82, "bader_charges_e": {"Ni1": 0.47, "C2": 0.77, "O3": -1.12, "C4": 0.66, "O5": -1.1, "C6": 0.98, "O7": -1.11, "C8": 0.75, "O9": -1.12}, "work_function_eV": {"the_layer_alone": 3.64, "with_it": 4.48}, "moment_of_the_cell_μB": 0.58, "wavenumbers_cm-1": "54i 49 55 62 99 104 119 149 161 210 239 288 310 320 351 375 379 390 407 454 482 489 511 1664 1797 1831 2032", "to_the_nearest_spectators_Å": ["O5–H(l) 2.21", "C8–H(l) 2.46", "Ni1–H(l) 2.71"], "structure_Å": "Ni1 0.00 0.00 1.83; C2 -2.03 -0.02 1.76; O3 -2.81 0.20 2.61; C4 0.78 -1.73 1.58; O5 0.99 -2.71 2.24; C6 0.09 0.04 3.60; O7 0.17 0.01 4.75; C8 0.68 1.85 1.63; O9 1.13 2.56 2.46; Si(s) 0.70 -0.57 -0.84; Ni(s) 0.33 1.60 -0.17; Ni(s) -1.62 -0.24 0.01; Ni(s) 1.21 -2.71 -0.04; H(l) 2.72 -4.09 2.28; H(l) 0.04 4.18 1.23; H(l) 2.64 0.20 2.40"}}, "notes": ["On the clean face's lowest proposed path DFT found no saddle, as it only falls towards the products, so there is no top to compare.", "In RPBE the reactant lies above the free molecule at this structure, so barriers and rates from that state mean little there."], "doubts": ["Some of these results are doubtful; see the notes after them."], "notes_on_the_results": {"doubts": ["Ni(CO)4* has a moment in r²SCAN+rVV10 that differs from rev-vdW-DF2's by over 2 μB, so that energy may include the slab's own magnetism.", "In rev-vdW-DF2 2 of 6 starts of Ni(CO)4* didn't stay as they were. The lowest of those became Ni(CO)2* + 2 CO*, 1.79 eV below the given state, which may be short-lived.", "On PET-MAD 15 of 112 starts of Ni(CO)4* broke up, so it may split where it reaches the slab, as most of those starts put it in a ready hole in the layer. Its state is only the lowest that stayed whole.", "In rev-vdW-DF2 2 of 5 starts of Ni(CO)4* on the clean face didn't stay as they were. The lowest of those became Ni(CO)3* + CO*, 1.31 eV below the given state, which may be short-lived.", "On PET-MAD 45 of 112 starts of Ni(CO)4* on the clean face broke up, so it may split as it lands. Its state is only the lowest that stayed whole.", "The top has a moment in r²SCAN+rVV10 that differs from rev-vdW-DF2's by over 2 μB, so that energy may include the slab's own magnetism."]}, "run_times": ["a search for a fragment's layers with the learned potential PET-MAD (144 atoms): 4,009 s on 16 vCPUs (AMD EPYC).", "anneals by molecular dynamics, and relaxations with a learned potential, and not DFT (99 atoms): 68 s on one shared H100.", "relaxations with a learned potential, and not DFT (99 atoms): 1 s on one shared H100.", "rev-vdW-DF2 relaxation of a slab in our DFT code, 5 runs (99 atoms): 47 to 219 s each on 16 vCPUs (AMD EPYC, Intel Xeon).", "rev-vdW-DF2 single point on a slab in our DFT code, with a search for lower electronic states, 3 runs (99 to 108 atoms): 27 to 595 s each on 16 vCPUs (AMD EPYC).", "a search for a fragment's poses with the learned potential PET-MAD (81 atoms): 2,002 s on 16 vCPUs (AMD EPYC).", "a search for a step's saddles with the learned potential PET-MAD, 2 runs (81 to 108 atoms): 2,700 to 2,811 s each on 16 vCPUs (Intel Xeon).", "a search for a fragment's poses among spectators with the learned potential PET-MAD (108 atoms): 1,687 s on 16 vCPUs (AMD EPYC).", "rev-vdW-DF2 search for a saddle and its ends in our DFT code, with the learned potential PET-MAD choosing the steps (108 atoms): 1,146 s on 16 vCPUs (AMD EPYC).", "r²SCAN+rVV10 single point on a slab in our DFT code, with a search for lower electronic states (99 atoms): 137 s on 16 vCPUs (AMD EPYC).", "optB88-vdW single point on a slab in our DFT code, with a search for lower electronic states (99 atoms): 55 s on 16 vCPUs (AMD EPYC).", "RPBE single point on a slab in our DFT code, with a search for lower electronic states (99 atoms): 34 s on 16 vCPUs (AMD EPYC).", "r²SCAN+rVV10 single point on a slab in our DFT code, with a search for lower electronic states (108 atoms): 747 s on 32 vCPUs (AMD EPYC).", "optB88-vdW single point on a slab in our DFT code, with a search for lower electronic states (108 atoms): 271 s on 32 vCPUs (Intel Xeon).", "RPBE single point on a slab in our DFT code, with a search for lower electronic states (108 atoms): 134 s on 32 vCPUs (AMD EPYC).", "rev-vdW-DF2 force constants of an adsorbate by finite differences in our DFT code, 2 runs (108 atoms): 649 to 914 s each on 16 vCPUs (Intel Xeon)."]}